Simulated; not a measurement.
{"series": "Core levels after adsorption of CFx on Ru(0001), with a quarter layer of O in hcp hollows (2×2)", "what_changes": "the number of F", "about": "These values are gathered from the members' own records, and the series may have further members that aren't given here. A pair of members is compared in the methods that have both. The methods disagree on it if two put it in opposite orders, each by more than any stated margin, and it's otherwise too close to tell if one is within that margin. Signs are counted likewise. A percentage is null where the mean size is within the margin. Agreement between methods doesn't show that they're right.", "quantities": [{"quantity": "C 1s binding energy from the Fermi level, in eV", "methods_and_checks": ["Plane-wave PAW DFT in VASP 6.6.1, as the difference of total energies with and without a core hole, corrected on a surface for the hole's periodic images. Each functional takes the same structure, which r²SCAN+rVV10 in our DFT code relaxed, mostly from a learned potential's proposal. Each element's binding energies are tied to one measured line, so the functionals' agreement on their size shows little, and it's their changes between members that test them. The runs have a frozen core, and on our test molecules r²SCAN's 2p shifts of Al, Si, P and S were on average 6 to 7% larger than all-electron PySCF's, by up to 0.6 eV, and some metals' were off by as large a share or more. A small shift whose initial- and final-state parts nearly cancel can be off by a larger one. A member with unlike atoms of an element gives the sort that its note names. Unless the quantity names an element, that atom can be of another element from one member to the next, as the one that binds comes first. Outside metals each face has its own zero, its vacuum level, so a change of binding energy between faces includes that of their potentials, and spectra wouldn't show it as it stands. Members can differ in their site and coverage, and their own records have the known errors."], "members": [{"member": "CF", "note": "1s of C in CF, bonded to F, and to 3 Ru of the surface; its sort is unchecked against measurements", "r²SCAN": 284.92, "RPBE": 284.97, "PBEsol": 285.17}, {"member": "CF2", "note": "1s of C in CF2, bonded to 2 F, and to 2 Ru of the surface; its sort is unchecked against measurements", "r²SCAN": 286.72, "RPBE": 286.72, "PBEsol": 286.92}, {"member": "CF3", "note": "1s of C in CF3, bonded to 3 F, and to Ru of the surface; its sort is unchecked against measurements", "r²SCAN": 288.96, "RPBE": 288.85, "PBEsol": 288.97}], "agreement": {"margin": 0.1, "all methods": {"on_each_member's_sign": {"agree": 3, "disagree": 0}, "on_each_pair's_order": {"agree": 3, "disagree": 0}}, "RPBE against r²SCAN": {"on_each_member's_sign": {"agree": 3, "disagree": 0}, "on_each_pair's_order": {"agree": 3, "disagree": 0}, "mean_difference": -0.02, "mean_absolute_difference_as_percent_of_the_mean_size": 0.0, "mean_absolute_difference_in_changes_between_members_as_percent_of_their_mean_size": 4.0}, "PBEsol against r²SCAN": {"on_each_member's_sign": {"agree": 3, "disagree": 0}, "on_each_pair's_order": {"agree": 3, "disagree": 0}, "mean_difference": 0.153, "mean_absolute_difference_as_percent_of_the_mean_size": 0.1, "mean_absolute_difference_in_changes_between_members_as_percent_of_their_mean_size": 5.9}}}, {"quantity": "F 1s binding energy from the Fermi level, in eV", "methods_and_checks": ["Plane-wave PAW DFT in VASP 6.6.1, as the difference of total energies with and without a core hole, corrected on a surface for the hole's periodic images. Each functional takes the same structure, which r²SCAN+rVV10 in our DFT code relaxed, mostly from a learned potential's proposal. Each element's binding energies are tied to one measured line, so the functionals' agreement on their size shows little, and it's their changes between members that test them. The runs have a frozen core, and on our test molecules r²SCAN's 2p shifts of Al, Si, P and S were on average 6 to 7% larger than all-electron PySCF's, by up to 0.6 eV, and some metals' were off by as large a share or more. A small shift whose initial- and final-state parts nearly cancel can be off by a larger one. A member with unlike atoms of an element gives the sort that its note names. Unless the quantity names an element, that atom can be of another element from one member to the next, as the one that binds comes first. Outside metals each face has its own zero, its vacuum level, so a change of binding energy between faces includes that of their potentials, and spectra wouldn't show it as it stands. Members can differ in their site and coverage, and their own records have the known errors."], "members": [{"member": "CF", "note": "1s of F in CF, bonded to C; its sort is unchecked against measurements", "r²SCAN": 685.69, "RPBE": 685.75, "PBEsol": 685.76}, {"member": "CF2", "note": "1s of F in CF2, bonded to C, and to Ru of the surface; its sort is unchecked against measurements", "r²SCAN": 685.41, "RPBE": 685.39, "PBEsol": 685.46}, {"member": "CF3", "note": "1s of F in CF3, bonded to C; its sort is unchecked against measurements", "r²SCAN": 685.55, "RPBE": 685.55, "PBEsol": 685.58}], "agreement": {"margin": 0.1, "all methods": {"on_each_member's_sign": {"agree": 3, "disagree": 0}, "on_each_pair's_order": {"agree": 3, "disagree": 0}}, "RPBE against r²SCAN": {"on_each_member's_sign": {"agree": 3, "disagree": 0}, "on_each_pair's_order": {"agree": 3, "disagree": 0}, "mean_difference": 0.0133, "mean_absolute_difference_as_percent_of_the_mean_size": 0.0, "mean_absolute_difference_in_changes_between_members_as_percent_of_their_mean_size": 28.6}, "PBEsol against r²SCAN": {"on_each_member's_sign": {"agree": 3, "disagree": 0}, "on_each_pair's_order": {"agree": 3, "disagree": 0}, "mean_difference": 0.05, "mean_absolute_difference_as_percent_of_the_mean_size": 0.0, "mean_absolute_difference_in_changes_between_members_as_percent_of_their_mean_size": 14.3}}}, {"quantity": "shift from the substrate's own line, of a surface atom that the species has changed, in eV", "methods_and_checks": ["Plane-wave PAW DFT in VASP 6.6.1, as the difference of total energies with and without a core hole, corrected on a surface for the hole's periodic images. Each functional takes the same structure, which r²SCAN+rVV10 in our DFT code relaxed, mostly from a learned potential's proposal. Each element's binding energies are tied to one measured line, so the functionals' agreement on their size shows little, and it's their changes between members that test them. The runs have a frozen core, and on our test molecules r²SCAN's 2p shifts of Al, Si, P and S were on average 6 to 7% larger than all-electron PySCF's, by up to 0.6 eV, and some metals' were off by as large a share or more. A small shift whose initial- and final-state parts nearly cancel can be off by a larger one. A member with unlike atoms of an element gives the sort that its note names. Unless the quantity names an element, that atom can be of another element from one member to the next, as the one that binds comes first. Outside metals each face has its own zero, its vacuum level, so a change of binding energy between faces includes that of their potentials, and spectra wouldn't show it as it stands. Members can differ in their site and coverage, and their own records have the known errors."], "members": [{"member": "CF", "note": "3d5/2 of surface Ru bonded to O and 9 Ru, and to C of the species; its sort is unchecked against measurements", "r²SCAN": 0.12, "RPBE": 0.11, "PBEsol": 0.1}, {"member": "CF2", "note": "3d5/2 of surface Ru bonded to O and 9 Ru, and to C of the species; its sort is unchecked against measurements", "r²SCAN": 0.08, "RPBE": 0.08, "PBEsol": 0.07}, {"member": "CF3", "note": "3d5/2 of surface Ru bonded to 9 Ru, and to C of the species; its sort is unchecked against measurements", "r²SCAN": -0.41, "RPBE": -0.39, "PBEsol": -0.38}], "agreement": {"margin": 0.1, "all methods": {"on_each_member's_sign": {"agree": 1, "disagree": 0, "too_close_to_tell": 2}, "on_each_pair's_order": {"agree": 2, "disagree": 0, "too_close_to_tell": 1}}, "RPBE against r²SCAN": {"on_each_member's_sign": {"agree": 2, "disagree": 0, "too_close_to_tell": 1}, "on_each_pair's_order": {"agree": 2, "disagree": 0, "too_close_to_tell": 1}, "mean_difference": 0.00333, "mean_absolute_difference_as_percent_of_the_mean_size": 4.9, "mean_absolute_difference_in_changes_between_members_as_percent_of_their_mean_size": 5.7}, "PBEsol against r²SCAN": {"on_each_member's_sign": {"agree": 1, "disagree": 0, "too_close_to_tell": 2}, "on_each_pair's_order": {"agree": 2, "disagree": 0, "too_close_to_tell": 1}, "mean_difference": 0.0, "mean_absolute_difference_as_percent_of_the_mean_size": 9.8, "mean_absolute_difference_in_changes_between_members_as_percent_of_their_mean_size": 9.4}}}]}